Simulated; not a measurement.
{"series": "Ions by the loss of F from SF2X, in the gas", "what_changes": "the ligand X", "about": "These values are gathered from the members' own records, and the series may have further members that aren't given here. A pair of members is compared in the methods that have both. The methods disagree on it if two put it in opposite orders, each by more than any stated margin, and it's otherwise too close to tell if one is within that margin. Signs are counted likewise. A percentage is null where the mean size is within the margin. Agreement between methods doesn't show that they're right.", "quantities": [{"quantity": "the threshold at 0 K of dissociative attachment, with the electron on what is lost, in eV", "methods_and_checks": ["A threshold is the least energy that an electron has to bring for the parts at rest, with no barrier or resonance calculated, and a negative one means that the step gives out energy. Single points in PySCF, in a triple-zeta basis with diffuse functions (quadruple zeta for CCSD(T)), on ωB97X-D3(BJ) structures, with a shared spin–orbit shift and, unless the value is vertical, zero-point energy. A member may never have been made. Each ion has the lowest form that any start reached. Other isomers weren't searched for, and may lie lower. Thresholds of attachment aren't checked against measurements."], "members": [{"member": "e⁻ + SF3 → SF2 + F⁻ (X = F)", "ωB97M-V": -0.88, "PBE0-D3(BJ)": -0.62, "r²SCAN-D4": -0.41, "B2GP-PLYP-D3(BJ)": -0.93, "CCSD(T)": -1.01}, {"member": "e⁻ + SF2Cl → SFCl + F⁻ (X = Cl)", "ωB97M-V": -1.24, "PBE0-D3(BJ)": -0.97, "r²SCAN-D4": -0.75, "B2GP-PLYP-D3(BJ)": -1.27, "CCSD(T)": -1.34}, {"member": "e⁻ + SF2Br → SFBr + F⁻ (X = Br)", "ωB97M-V": -1.27, "PBE0-D3(BJ)": -1.02, "r²SCAN-D4": -0.8, "B2GP-PLYP-D3(BJ)": -1.31, "CCSD(T)": -1.38}], "agreement": {"margin": 0.05, "all methods": {"on_each_member's_sign": {"agree": 3, "disagree": 0}, "on_each_pair's_order": {"agree": 2, "disagree": 0, "too_close_to_tell": 1}}, "PBE0-D3(BJ) against ωB97M-V": {"on_each_member's_sign": {"agree": 3, "disagree": 0}, "on_each_pair's_order": {"agree": 2, "disagree": 0, "too_close_to_tell": 1}, "mean_difference": 0.26, "mean_absolute_difference_as_percent_of_the_mean_size": 23.0, "mean_absolute_difference_in_changes_between_members_as_percent_of_their_mean_size": 5.1}, "r²SCAN-D4 against ωB97M-V": {"on_each_member's_sign": {"agree": 3, "disagree": 0}, "on_each_pair's_order": {"agree": 2, "disagree": 0, "too_close_to_tell": 1}, "mean_difference": 0.477, "mean_absolute_difference_as_percent_of_the_mean_size": 42.2, "mean_absolute_difference_in_changes_between_members_as_percent_of_their_mean_size": 5.1}, "B2GP-PLYP-D3(BJ) against ωB97M-V": {"on_each_member's_sign": {"agree": 3, "disagree": 0}, "on_each_pair's_order": {"agree": 2, "disagree": 0, "too_close_to_tell": 1}, "mean_difference": -0.04, "mean_absolute_difference_as_percent_of_the_mean_size": 3.5, "mean_absolute_difference_in_changes_between_members_as_percent_of_their_mean_size": 5.1}, "CCSD(T) against ωB97M-V": {"on_each_member's_sign": {"agree": 3, "disagree": 0}, "on_each_pair's_order": {"agree": 2, "disagree": 0, "too_close_to_tell": 1}, "mean_difference": -0.113, "mean_absolute_difference_as_percent_of_the_mean_size": 10.0, "mean_absolute_difference_in_changes_between_members_as_percent_of_their_mean_size": 7.7}}}, {"quantity": "the threshold at 0 K of dissociative ionisation, in eV", "methods_and_checks": ["A threshold is the least energy that an electron has to bring for the parts at rest, with no barrier or resonance calculated, and a negative one means that the step gives out energy. Single points in PySCF, in a triple-zeta basis with diffuse functions (quadruple zeta for CCSD(T)), on ωB97X-D3(BJ) structures, with a shared spin–orbit shift and, unless the value is vertical, zero-point energy. A member may never have been made. Each ion has the lowest form that any start reached. Other isomers weren't searched for, and may lie lower. The check that follows covers only the members that are marked as within it. On 16 measured thresholds of dissociative ionisation (of halomethanes, three hydrides and three carbonyls), ωB97M-V is off by a mean of 0.25 eV (2.1%), which passes the limit of 3% that was set beforehand, as do its trends."], "members": [{"member": "e⁻ + SF3 → SF2⁺ + F + 2 e⁻ (X = F)", "ωB97M-V": 12.44, "PBE0-D3(BJ)": 12.48, "r²SCAN-D4": 12.65, "B2GP-PLYP-D3(BJ)": 12.36, "CCSD(T)": 12.37}, {"member": "e⁻ + SF2Cl → SFCl⁺ + F + 2 e⁻ (X = Cl)", "ωB97M-V": 11.74, "PBE0-D3(BJ)": 11.79, "r²SCAN-D4": 11.96, "B2GP-PLYP-D3(BJ)": 11.69, "CCSD(T)": 11.71}, {"member": "e⁻ + SF2Br → SFBr⁺ + F + 2 e⁻ (X = Br)", "ωB97M-V": 11.55, "PBE0-D3(BJ)": 11.56, "r²SCAN-D4": 11.73, "B2GP-PLYP-D3(BJ)": 11.47, "CCSD(T)": 11.49}], "agreement": {"margin": 0.05, "all methods": {"on_each_member's_sign": {"agree": 3, "disagree": 0}, "on_each_pair's_order": {"agree": 3, "disagree": 0}}, "PBE0-D3(BJ) against ωB97M-V": {"on_each_member's_sign": {"agree": 3, "disagree": 0}, "on_each_pair's_order": {"agree": 3, "disagree": 0}, "mean_difference": 0.0333, "mean_absolute_difference_as_percent_of_the_mean_size": 0.3, "mean_absolute_difference_in_changes_between_members_as_percent_of_their_mean_size": 4.5}, "r²SCAN-D4 against ωB97M-V": {"on_each_member's_sign": {"agree": 3, "disagree": 0}, "on_each_pair's_order": {"agree": 3, "disagree": 0}, "mean_difference": 0.203, "mean_absolute_difference_as_percent_of_the_mean_size": 1.7, "mean_absolute_difference_in_changes_between_members_as_percent_of_their_mean_size": 4.5}, "B2GP-PLYP-D3(BJ) against ωB97M-V": {"on_each_member's_sign": {"agree": 3, "disagree": 0}, "on_each_pair's_order": {"agree": 3, "disagree": 0}, "mean_difference": -0.07, "mean_absolute_difference_as_percent_of_the_mean_size": 0.6, "mean_absolute_difference_in_changes_between_members_as_percent_of_their_mean_size": 3.4}, "CCSD(T) against ωB97M-V": {"on_each_member's_sign": {"agree": 3, "disagree": 0}, "on_each_pair's_order": {"agree": 3, "disagree": 0}, "mean_difference": -0.0533, "mean_absolute_difference_as_percent_of_the_mean_size": 0.4, "mean_absolute_difference_in_changes_between_members_as_percent_of_their_mean_size": 4.5}}}, {"quantity": "the threshold at 0 K of dissociative attachment, with the electron on what remains, in eV", "methods_and_checks": ["A threshold is the least energy that an electron has to bring for the parts at rest, with no barrier or resonance calculated, and a negative one means that the step gives out energy. Single points in PySCF, in a triple-zeta basis with diffuse functions (quadruple zeta for CCSD(T)), on ωB97X-D3(BJ) structures, with a shared spin–orbit shift and, unless the value is vertical, zero-point energy. A member may never have been made. Each ion has the lowest form that any start reached. Other isomers weren't searched for, and may lie lower. Thresholds of attachment aren't checked against measurements."], "members": [{"member": "e⁻ + SF3 → SF2⁻ + F (X = F)", "ωB97M-V": 1.02, "PBE0-D3(BJ)": 1.02, "r²SCAN-D4": 1.17, "B2GP-PLYP-D3(BJ)": 0.84, "CCSD(T)": 0.87}, {"member": "e⁻ + SF2Cl → SFCl⁻ + F (X = Cl)", "ωB97M-V": 0.36, "PBE0-D3(BJ)": 0.38, "r²SCAN-D4": 0.53, "B2GP-PLYP-D3(BJ)": 0.2, "CCSD(T)": 0.23}, {"member": "e⁻ + SF2Br → SFBr⁻ + F (X = Br)", "ωB97M-V": 0.21, "PBE0-D3(BJ)": 0.22, "r²SCAN-D4": 0.37, "B2GP-PLYP-D3(BJ)": 0.07, "CCSD(T)": 0.07}], "agreement": {"margin": 0.05, "all methods": {"on_each_member's_sign": {"agree": 3, "disagree": 0}, "on_each_pair's_order": {"agree": 3, "disagree": 0}}, "PBE0-D3(BJ) against ωB97M-V": {"on_each_member's_sign": {"agree": 3, "disagree": 0}, "on_each_pair's_order": {"agree": 3, "disagree": 0}, "mean_difference": 0.01, "mean_absolute_difference_as_percent_of_the_mean_size": 1.9, "mean_absolute_difference_in_changes_between_members_as_percent_of_their_mean_size": 2.5}, "r²SCAN-D4 against ωB97M-V": {"on_each_member's_sign": {"agree": 3, "disagree": 0}, "on_each_pair's_order": {"agree": 3, "disagree": 0}, "mean_difference": 0.16, "mean_absolute_difference_as_percent_of_the_mean_size": 30.2, "mean_absolute_difference_in_changes_between_members_as_percent_of_their_mean_size": 2.5}, "B2GP-PLYP-D3(BJ) against ωB97M-V": {"on_each_member's_sign": {"agree": 3, "disagree": 0}, "on_each_pair's_order": {"agree": 3, "disagree": 0}, "mean_difference": -0.16, "mean_absolute_difference_as_percent_of_the_mean_size": 30.2, "mean_absolute_difference_in_changes_between_members_as_percent_of_their_mean_size": 4.9}, "CCSD(T) against ωB97M-V": {"on_each_member's_sign": {"agree": 3, "disagree": 0}, "on_each_pair's_order": {"agree": 3, "disagree": 0}, "mean_difference": -0.14, "mean_absolute_difference_as_percent_of_the_mean_size": 26.4, "mean_absolute_difference_in_changes_between_members_as_percent_of_their_mean_size": 2.5}}}]}